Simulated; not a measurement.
{"formula": "C4H10Cl4NbS2", "space_group": "P2_1", "property": "Bader charges", "method": {"name": "r²SCAN+rVV10, with Bader's analysis of the density", "program": "our DFT code", "known_error": "In our tests on over 100 crystals, our DFT code's and VASP's mean charges of an element differed by 0.01 e in the median, and by about 0.3 e at most, in perchlorates, where our DFT code's match a calculation with all the electrons."}, "notes": ["Sites are numbered by element in the order of the structure's list, and are given only where an element's atoms differ by 0.05 e or more.", "A Bader charge is not an oxidation state: in a salt it's usually smaller, and in an alloy it also counts how the atoms share the space.", "Our own script averages the atoms' charges, and gives any maximum of the density on a bond between two like atoms of a non-metal or metalloid to those atoms.", "The remaining notes are on the crystal's structure and ground state.", "Without a U, the gap in r²SCAN+rVV10 of a compound with moments on an open d shell can be several times too narrow.", "r²SCAN+rVV10 can choose the wrong magnetic order, or give one to a crystal that really has none."], "caution": "The crystal's structure or ground state is in some doubt; see the notes after the results.", "values": {"mean_charges_e": {"Nb": 2.11, "C": -0.12, "H": 0.09, "S": -0.06, "Cl": -0.59}, "charges_of_unlike_sites_e": {"C1": -0.15, "C2": -0.15, "C3": -0.1, "C4": -0.1, "Cl1": -0.62, "Cl2": -0.58, "Cl3": -0.6, "Cl4": -0.57}, "mean_basin_volumes_Å3": {"Nb": 12.5, "C": 9.7, "H": 6.1, "S": 21.8, "Cl": 31.8}}, "structure": {"cell": {"a": 7.209, "b": 11.223, "c": 7.948, "beta": 115.81}, "sites": [["Nb", "2a", 0.1939, -0.0002, 0.2458], ["C", "2a", 0.0194, 0.0854, 0.7501], ["C", "2a", 0.3159, 0.3525, 0.6606], ["C", "2a", 0.4033, 0.8801, 0.9612], ["C", "2a", 0.4355, 0.0123, 0.9462], ["H", "2a", 0.0226, 0.4918, 0.2754], ["H", "2a", 0.05, 0.122, 0.6377], ["H", "2a", 0.1048, 0.6352, 0.2392], ["H", "2a", 0.2279, 0.2929, 0.7064], ["H", "2a", 0.2521, 0.8509, 0.8586], ["H", "2a", 0.2659, 0.4442, 0.659], ["H", "2a", 0.2963, 0.3267, 0.5216], ["H", "2a", 0.4171, 0.5432, 0.9457], ["H", "2a", 0.4324, 0.0328, 0.8105], ["H", "2a", 0.481, 0.3284, 0.0613], ["S", "2a", 0.242, 0.106, 0.9699], ["S", "2a", 0.4151, 0.834, 0.1847], ["Cl", "2a", 0.0284, 0.6487, 0.73], ["Cl", "2a", 0.0691, 0.3909, 0.9923], ["Cl", "2a", 0.1961, 0.8814, 0.4926], ["Cl", "2a", 0.4988, 0.106, 0.4144]], "relaxed_in": "r²SCAN+rVV10", "starting_structure": "a calculated one from the Materials Cloud three-dimensional crystals database, as copied in the data set Massive Atomic Diversity"}, "ground_state": {"method": "r²SCAN+rVV10", "program": "our DFT code", "energy_above_hull_meV_per_atom": 35, "magnetic_order": "ferromagnetic", "kind_of_order_is_decided_in_this_method": false}, "notes_on_the_results": {"notes": ["The basins leave out 2% of the cell, where the density is under 0.001 electrons per bohr³.", "The remaining notes are on the crystal's structure and ground state.", "The magnetic order is undecided, since the lowest states are too close to rank with confidence."]}, "run_times": {"this_property": ["Our DFT code, r²SCAN+rVV10 single point with Bader charges (42 atoms, 80 k-points, spin-polarised): 2.7 min on 16 vCPUs (Intel Xeon)."]}}